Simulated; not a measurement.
{"formula": "CuInS2", "space_group": "I-42d", "property": "phonon-limited carrier mobility", "of": {"carriers": "electrons"}, "method": {"name": "An attempt at the Boltzmann equation with all phonons and electron–phonon matrix elements in PBEsol at the structure given", "program": "ABINIT 10.8.3"}, "notes": ["The remaining notes are on the crystal's structure and ground state.", "r²SCAN puts Cu's and Ag's filled d levels too high, so such a compound's gap is typically 0.6 to 1.1 eV too narrow, and can close."], "caution": "Some of these results are doubtful; see the notes after them.", "values": {"drift_mobility_300K_cm2_per_V_s": null}, "structure": {"cell": {"a": 5.521, "c": 11.132}, "sites": [["Cu", "4a", 0, 0, 0], ["In", "4b", 0, 0, 0.5], ["S", "8d", 0.2217, 0.25, 0.125]], "relaxed_in": "r²SCAN", "starting_structure": "a measured one from the Crystallography Open Database"}, "measured": ["The measured electron mass is 0.16 mₑ (quoted by Mudryi et al., Journal of Luminescence, 2017)."], "ground_state": {"method": "r²SCAN", "program": "our DFT code", "energy_above_hull_meV_per_atom": 0, "magnetic_order": "none"}, "notes_on_the_results": {"notes": ["No value is given, since we calculate the scattering in PBEsol, in which this crystal's valence and conduction bands overlap or lie under 0.1 eV apart, or else meet once spin–orbit coupling is added."], "on_the_method": {"known_error": "It leaves out defects, dopants, polarons and two-phonon scattering, and our tests, in which ten mobilities came out 0.7 to 3.2 times those measured, had no run that failed a check, as this one did."}}, "run_times": {"this_property": ["ABINIT, PBEsol search for band valleys with its ground state (8 atoms): 6.2 min on 32 vCPUs (Intel Xeon)."]}}